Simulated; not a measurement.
{"material": "Ta₂Co on AlGaN₂(000-1)", "family": "contacts to nitride semiconductors", "design": {"semiconductor": "AlGaN2", "face": "(000-1)", "contact": "Ta2Co"}, "name": "Ta₂Co on AlGaN₂(000-1)", "semiconductor": "AlGaN2", "semiconductor_face": "(000-1)", "contact": "Ta2Co", "contact_structure": "relaxed from COD 1524529", "contact_space_group": "I4/mcm", "spin": "none, so any magnetic order is left out", "terminating_element": null, "segregated_element": null, "method": "Periodic cells of alternating semiconductor and contact, each with two interfaces and its own orientation of the contact, which takes the strain. The learned potential PET-MAD chose each cell's endings and arrangement. Our DFT code then relaxed all but the semiconductor's middle in r²SCAN (PAW, 480 eV). A barrier joins r²SCAN's Fermi level to the bulk's HSE06 band edges through the electrostatic potential in that middle, with spin–orbit coupling in the valence edge. It is the named face's, and the interface energy is the mean of that face's and the opposite one's. The interface energy is against the bulk semiconductor and the strained contact, whose strain energy is the learned potential's, at the chemical potentials given, which are in the middle of any range that is left free, and against the pure element for any added atoms. That with no reservoir has each cell at the potentials that favour it least, of those that the two crystals allow with the difference between the two mixed elements held as given. A relaxation has settled once its forces are under 0.12 eV/Å and the next step promises under 0.03 eV, or once they are under 0.35 eV/Å and two steps have gained under 0.03 eV.", "check_against_measurements": {"summary": "This method failed its comparison with measurements on such contacts. Against published electron barriers of 13 contacts on GaN and AlN, it was 1.16 eV off (root mean square), though studies of n-type and p-type layers differ by more than that among themselves. Within one study, the difference between two contacts was 1.00 eV off, which is worse than the 0.42 eV of predicting none. AlGaN₂, BN, most compounds and interface energies are unchecked. That comparison came before the search was made to favour stoichiometric faces, and a rerun of most of its cases was still worse than predicting none. The calculated gaps of GaN and AlN are 3.15 and 5.61 eV, against a measured 3.43 (Liu et al., MRS Proceedings) and 6.02 (Physical Review B 82, 075208, 2010). So these values are this method's, and aren't known to be a real contact's.", "properties": {}}, "notes": ["with one cell, the barrier is that of the arrangement found, and another search could give a different one", "across this face the ordered alloy is a stack of pure planes, and each face is tried with only three of its four endings, so which parent compound's layer the contact meets, and a surplus of up to a plane, needn't be a preference", "on this polar face the barrier is rough, as the potential's slope in the semiconductor's middle is followed in a straight line to the face", "every interface is clean and at 0 K; the search lets the outer 3 to 4 Å of each crystal mix, which for a reactive metal can take up most or all of the contact, as that may be only 11 Å thick", "the search is short and can miss the lowest arrangement, and the barriers have no image lowering or band bending", "the k-mesh is shifted to leave out the zone's centre, so states at a band's very edge aren't sampled; a negative barrier means that the Fermi level lies in the band, and its size is rough", "VASP supplied the band edges' small steps from the k-mesh to the true extrema, and the spin–orbit shift", "the two mixed elements' chemical potentials differ as the energies of formation of AlN and GaN do, or as nearly as the contact allows", "in choosing the cells, any more or less N than a stoichiometric face has was priced at whichever end of the semiconductor's range of chemical potentials favours it least", "AlGaN₂ is an ordered crystal, which stands for the alloy with equal parts", "the search could add or remove outer atoms, so the element that meets the contact needn't be the one that usually ends this face"], "caution": "Some of these results are doubtful; see the notes after them.", "electron_barrier_eV": 1.55, "hole_barrier_eV": 2.64, "hse06_band_gap_eV": 4.18, "interface_energy_J_per_m2": 0.93, "interface_energy_with_no_reservoir_J_per_m2": 1.75, "values_are": "means over the cells", "cells_without_a_result": 0, "barrier_standard_error_eV": 0.27, "barrier_standard_error_is": "from the 0.27 eV by which such a contact's cells usually scatter", "chemical_potentials_against_the_elements_eV": {"Al": -2.6, "Ga": -0.65, "N": -0.65, "Ta": -0.14, "Co": -0.28}, "cells": [{"contact_face": "(110)", "contact_strains_percent": [-3.2, -3.2], "area_angstrom2": 60.0, "formula": "Al28Co18Ga28N64Ta43", "electron_barrier_eV": 1.55, "hole_barrier_eV": 2.64, "interface_energy_J_per_m2": 0.93, "rough_electron_barrier_at_the_opposite_face_eV": 1.54, "k_mesh": [4, 4, 1], "largest_force_eV_per_angstrom": 0.609, "relaxation_settled": false, "thickest_mixed_layer_angstrom": 1.0, "contact_atoms": 61, "contact_atoms_over_3.6_angstrom_from_the_semiconductors": 36, "structure_from_the_learned_potential": {"lattice_angstrom": [[6.291, 5.448, 0.0], [-7.864, 2.724, 0.0], [1.545, -0.02, 37.628]], "species": ["Ta", "Ta", "Ta", "Ta", "Ta", "Ta", "Ta", "Ta", "N", "N", "N", "Ta", "N", "N", "N", "Ta", "N", "Ta", "Ga", "N", "N", "Ga", "Ga", "N", "N", "N", "Ga", "N", "Ga", "N", "Ga", "Ga", "Al", "Al", "Al", "Al", "Al", "Al", "Al", "N", "N", "N", "N", "N", "N", "N", "Ga", "Ga", "Ga", "Ga", "Ga", "Ga", "Ga", "N", "N", "N", "N", "N", "N", "N", "Al", "Al", "Al", "Al", "Al", "Al", "Al", "N", "N", "N", "N", "N", "N", "N", "Ga", "Ga", "Ga", "Ga", "Ga", "Ga", "Ga", "N", "N", "N", "N", "N", "N", "N", "Al", "Al", "Al", "Al", "Al", "Al", "Al", "N", "N", "N", "N", "N", "N", "N", "Ga", "Ga", "Ga", "Ga", "Ga", "Ga", "Ga", "N", "N", "N", "N", "N", "N", "N", "Al", "Al", "Al", "Al", "Al", "Al", "Al", "N", "N", "N", "N", "N", "N", "N", "Ta", "Ta", "Ta", "Ta", "Ta", "N", "Ta", "Ta", "Ta", "Co", "Co", "Co", "Co", "Co", "Co", "Ta", "Ta", "Ta", "Ta", "Ta", "Ta", "Ta", "Ta", "Ta", "Ta", "Ta", "Ta", "Co", "Co", "Co", "Co", "Co", "Co", "Ta", "Ta", "Ta", "Ta", "Ta", "Ta", "Ta", "Ta", "Ta", "Ta", "Ta", "Ta", "Co", "Co", "Co", "Co", "Co", "Co"], "cartesian_positions_angstrom": [[4.251, 3.916, -13.45], [-0.298, 2.801, -13.332], [-5.098, 1.862, -13.244], [-2.447, 1.101, -12.103], [-1.791, 4.946, -12.062], [-7.706, 2.67, -11.987], [1.751, 4.492, -11.865], [-5.096, 4.516, -11.803], [-0.176, 3.939, -11.458], [1.946, 6.508, -11.424], [-3.318, 4.562, -10.703], [-3.458, 6.719, -10.597], [-1.299, 6.506, -10.268], [-6.519, 3.744, -10.506], [-1.402, 0.541, -10.336], [-0.222, 2.265, -10.413], [2.484, 3.77, -10.05], [0.556, 7.338, -10.323], [-3.128, 3.815, -8.93], [-1.483, 2.752, -8.869], [-4.68, 2.642, -8.799], [-1.575, 0.85, -8.236], [2.886, 3.679, -8.094], [-3.213, 5.385, -7.633], [-0.01, 5.454, -7.337], [3.169, 5.516, -7.36], [-1.556, 6.352, -8.088], [-0.008, 0.01, -7.402], [-6.044, 3.492, -7.547], [1.51, 2.662, -7.263], [-0.366, 3.452, -7.411], [1.593, 6.637, -7.462], [-4.751, 2.711, -5.318], [-3.158, 5.401, -5.553], [-1.538, 2.757, -5.335], [-0.028, 5.465, -5.385], [-0.043, -0.007, -5.44], [1.585, 2.734, -5.349], [3.19, 5.434, -5.408], [-6.34, 3.631, -4.804], [3.182, 3.617, -4.88], [-3.158, 3.632, -4.848], [-1.617, 6.346, -4.887], [-1.574, 0.919, -4.83], [0.051, 3.676, -4.749], [1.586, 6.316, -4.823], [-6.291, 3.632, -2.846], [3.145, 3.632, -2.846], [-3.145, 3.632, -2.846], [-1.573, 6.356, -2.846], [-1.573, 0.908, -2.846], [0.0, 3.632, -2.846], [1.573, 6.356, -2.846], [-4.718, 2.724, -2.178], [-3.145, 5.448, -2.178], [-1.573, 2.724, -2.178], [0.0, 5.448, -2.178], [0.0, 0.0, -2.178], [1.573, 2.724, -2.178], [3.145, 5.448, -2.178], [-4.718, 2.724, -0.286], [-3.145, 5.448, -0.286], [-1.573, 2.724, -0.286], [0.0, 5.448, -0.286], [0.0, 0.0, -0.286], [1.573, 2.724, -0.286], [3.145, 5.448, -0.286], [-6.291, 3.632, 0.286], [3.145, 3.632, 0.286], [-3.145, 3.632, 0.286], [-1.573, 6.356, 0.286], [-1.573, 0.908, 0.286], [0.0, 3.632, 0.286], [1.573, 6.356, 0.286], [-6.291, 3.632, 2.252], [3.145, 3.632, 2.252], [-3.145, 3.632, 2.252], [-1.573, 6.356, 2.252], [-1.573, 0.908, 2.252], [0.0, 3.632, 2.252], [1.573, 6.356, 2.252], [-4.718, 2.724, 2.919], [-3.145, 5.448, 2.919], [-1.573, 2.724, 2.919], [0.0, 5.448, 2.919], [0.0, 0.0, 2.919], [1.573, 2.724, 2.919], [3.145, 5.448, 2.919], [-4.718, 2.718, 4.81], [-3.143, 5.448, 4.804], [-1.575, 2.726, 4.803], [0.005, 5.454, 4.803], [-0.001, -0.004, 4.806], [1.579, 2.726, 4.808], [3.141, 5.452, 4.805], [-6.291, 3.627, 5.38], [3.156, 3.641, 5.393], [-3.149, 3.633, 5.396], [-1.57, 6.347, 5.398], [-1.578, 0.907, 5.385], [-0.002, 3.64, 5.373], [1.572, 6.352, 5.428], [-0.003, 3.653, 7.308], [-6.296, 3.624, 7.324], [-1.581, 0.904, 7.327], [-1.568, 6.33, 7.35], [-3.157, 3.635, 7.347], [3.17, 3.661, 7.343], [1.568, 6.352, 7.404], [1.579, 2.742, 7.928], [-1.563, 2.727, 7.988], [-1.586, 8.152, 7.987], [-4.727, 2.739, 8.046], [-3.147, 5.445, 8.056], [-0.013, 5.429, 8.096], [3.161, 5.463, 8.092], [1.57, 2.722, 9.76], [-1.51, 2.71, 9.836], [-1.587, 8.148, 9.843], [-4.768, 2.792, 9.927], [-3.154, 5.43, 9.937], [-0.02, 5.381, 10.003], [3.205, 5.496, 9.998], [-6.383, 3.695, 10.394], [1.538, 6.386, 10.484], [-1.487, 0.958, 10.57], [-3.087, 3.608, 10.494], [3.119, 3.615, 10.489], [0.051, 3.539, 10.558], [-1.609, 6.356, 10.574], [0.34, 1.678, 12.213], [2.428, 3.637, 12.432], [-2.738, 3.027, 12.465], [1.548, 6.59, 12.511], [-1.688, 6.584, 12.64], [-6.491, 2.498, 12.935], [4.194, 5.713, 13.514], [-0.243, 4.484, 13.66], [-5.074, 3.795, 13.834], [3.7, 3.395, 14.434], [-1.155, 2.367, 14.42], [-2.626, 4.349, 14.444], [0.316, 0.494, 14.456], [1.995, 5.121, 14.546], [0.28, 6.876, 14.599], [-3.523, 1.988, 15.352], [1.232, 2.809, 15.354], [-1.976, 6.492, 15.51], [-4.058, 4.647, 16.773], [0.667, 5.546, 16.763], [-0.919, 1.028, 16.737], [3.308, 4.688, 16.761], [-6.107, 2.888, 16.772], [-1.397, 3.749, 16.738], [1.218, 2.832, 18.164], [-1.95, 6.491, 18.229], [-3.514, 1.955, 18.166], [1.987, 5.115, 18.989], [0.41, 0.586, 19.006], [-2.725, 4.216, 18.998], [3.561, 3.309, 19.013], [0.413, 6.936, 18.991], [-1.152, 2.4, 18.984], [4.336, 5.593, 19.816], [-5.08, 3.754, 19.818], [-0.362, 4.653, 19.785], [2.249, 3.731, 21.24], [-0.916, 7.379, 21.229], [-2.496, 2.826, 21.222], [1.744, 6.505, 21.208], [0.17, 1.969, 21.24], [-2.971, 5.586, 21.253], [-0.375, 4.674, 22.574], [4.305, 5.64, 22.622], [-5.022, 3.699, 22.668], [0.395, 6.868, 23.498], [-1.13, 2.484, 23.536], [3.533, 3.252, 23.509], [1.958, 5.113, 23.431], [0.452, 0.601, 23.419], [-2.656, 4.188, 23.544]]}, "structure_relaxed_in_r2scan": {"lattice_angstrom": [[6.291, 5.448, 0.0], [-7.864, 2.724, 0.0], [1.222, -0.259, 37.314]], "species": ["Ta", "Ta", "Ta", "Ta", "Ta", "Ta", "Ta", "Ta", "N", "N", "N", "Ta", "N", "N", "N", "Ta", "N", "Ta", "Ga", "N", "N", "Ga", "Ga", "N", "N", "N", "Ga", "N", "Ga", "N", "Ga", "Ga", "Al", "Al", "Al", "Al", "Al", "Al", "Al", "N", "N", "N", "N", "N", "N", "N", "Ga", "Ga", "Ga", "Ga", "Ga", "Ga", "Ga", "N", "N", "N", "N", "N", "N", "N", "Al", "Al", "Al", "Al", "Al", "Al", "Al", "N", "N", "N", "N", "N", "N", "N", "Ga", "Ga", "Ga", "Ga", "Ga", "Ga", "Ga", "N", "N", "N", "N", "N", "N", "N", "Al", "Al", "Al", "Al", "Al", "Al", "Al", "N", "N", "N", "N", "N", "N", "N", "Ga", "Ga", "Ga", "Ga", "Ga", "Ga", "Ga", "N", "N", "N", "N", "N", "N", "N", "Al", "Al", "Al", "Al", "Al", "Al", "Al", "N", "N", "N", "N", "N", "N", "N", "Ta", "Ta", "Ta", "Ta", "Ta", "N", "Ta", "Ta", "Ta", "Co", "Co", "Co", "Co", "Co", "Co", "Ta", "Ta", "Ta", "Ta", "Ta", "Ta", "Ta", "Ta", "Ta", "Ta", "Ta", "Ta", "Co", "Co", "Co", "Co", "Co", "Co", "Ta", "Ta", "Ta", "Ta", "Ta", "Ta", "Ta", "Ta", "Ta", "Ta", "Ta", "Ta", "Co", "Co", "Co", "Co", "Co", "Co"], "cartesian_positions_angstrom": [[4.782, 4.155, -12.983], [0.075, 3.134, -13.162], [-4.694, 2.163, -13.147], [-2.187, 1.801, -11.516], [-1.665, 4.724, -11.372], [-7.09, 3.386, -12.026], [2.262, 4.828, -11.682], [-4.545, 4.672, -11.164], [0.322, 4.436, -11.228], [2.125, 6.789, -11.28], [-3.017, 3.674, -10.175], [-3.025, 7.272, -10.308], [-1.405, 6.188, -9.806], [-6.079, 3.619, -9.946], [-1.04, 1.082, -9.93], [0.456, 2.594, -10.282], [2.967, 3.676, -9.965], [0.322, 7.074, -10.418], [-3.113, 3.625, -8.145], [-1.598, 2.75, -7.306], [-4.637, 2.761, -7.29], [-1.511, 0.96, -7.923], [3.096, 3.648, -7.946], [-3.167, 5.432, -7.344], [0.034, 5.444, -7.18], [3.143, 5.488, -7.36], [-1.535, 6.311, -7.824], [0.037, -0.009, -7.256], [-6.234, 3.616, -7.891], [1.59, 2.705, -7.238], [-0.003, 3.673, -7.952], [1.529, 6.407, -8.012], [-4.682, 2.737, -5.392], [-3.156, 5.441, -5.414], [-1.577, 2.744, -5.375], [0.021, 5.447, -5.33], [0.016, 0.003, -5.362], [1.583, 2.724, -5.362], [3.15, 5.468, -5.419], [-6.27, 3.629, -4.8], [3.156, 3.652, -4.82], [-3.138, 3.655, -4.791], [-1.579, 6.353, -4.811], [-1.564, 0.912, -4.819], [0.011, 3.626, -4.789], [1.593, 6.369, -4.801], [-6.291, 3.632, -2.846], [3.145, 3.632, -2.846], [-3.145, 3.632, -2.846], [-1.573, 6.356, -2.846], [-1.573, 0.908, -2.846], [0.0, 3.632, -2.846], [1.573, 6.356, -2.846], [-4.718, 2.724, -2.178], [-3.145, 5.448, -2.178], [-1.573, 2.724, -2.178], [0.0, 5.448, -2.178], [0.0, 0.0, -2.178], [1.573, 2.724, -2.178], [3.145, 5.448, -2.178], [-4.718, 2.724, -0.286], [-3.145, 5.448, -0.286], [-1.573, 2.724, -0.286], [0.0, 5.448, -0.286], [0.0, 0.0, -0.286], [1.573, 2.724, -0.286], [3.145, 5.448, -0.286], [-6.291, 3.632, 0.286], [3.145, 3.632, 0.286], [-3.145, 3.632, 0.286], [-1.573, 6.356, 0.286], [-1.573, 0.908, 0.286], [0.0, 3.632, 0.286], [1.573, 6.356, 0.286], [-6.291, 3.632, 2.252], [3.145, 3.632, 2.252], [-3.145, 3.632, 2.252], [-1.573, 6.356, 2.252], [-1.573, 0.908, 2.252], [0.0, 3.632, 2.252], [1.573, 6.356, 2.252], [-4.718, 2.724, 2.919], [-3.145, 5.448, 2.919], [-1.573, 2.724, 2.919], [0.0, 5.448, 2.919], [0.0, 0.0, 2.919], [1.573, 2.724, 2.919], [3.145, 5.448, 2.919], [-4.72, 2.718, 4.816], [-3.143, 5.448, 4.808], [-1.576, 2.727, 4.812], [0.004, 5.453, 4.809], [-0.002, -0.006, 4.813], [1.579, 2.725, 4.816], [3.141, 5.452, 4.812], [-6.292, 3.626, 5.376], [3.158, 3.64, 5.385], [-3.152, 3.636, 5.386], [-1.57, 6.346, 5.395], [-1.576, 0.907, 5.376], [0.002, 3.641, 5.365], [1.571, 6.353, 5.419], [0.006, 3.659, 7.312], [-6.295, 3.619, 7.334], [-1.581, 0.902, 7.33], [-1.569, 6.327, 7.361], [-3.161, 3.64, 7.348], [3.174, 3.657, 7.347], [1.567, 6.351, 7.407], [1.584, 2.738, 7.912], [-1.563, 2.734, 7.937], [-1.586, 8.149, 7.972], [-4.724, 2.734, 8.032], [-3.148, 5.444, 8.056], [-0.01, 5.434, 8.085], [3.158, 5.459, 8.063], [1.574, 2.722, 9.764], [-1.5, 2.719, 9.796], [-1.593, 8.166, 9.852], [-4.755, 2.794, 9.936], [-3.164, 5.426, 9.969], [-0.024, 5.376, 10.025], [3.216, 5.496, 9.989], [-6.372, 3.688, 10.372], [1.554, 6.376, 10.474], [-1.5, 0.987, 10.488], [-3.08, 3.596, 10.481], [3.112, 3.625, 10.49], [0.05, 3.533, 10.499], [-1.61, 6.362, 10.567], [0.418, 1.677, 12.225], [2.356, 3.644, 12.43], [-2.64, 2.872, 12.417], [1.547, 6.58, 12.49], [-1.652, 6.6, 12.641], [-6.397, 2.482, 12.899], [4.269, 5.654, 13.709], [-0.237, 4.518, 13.768], [-4.982, 3.808, 13.728], [3.73, 3.389, 14.398], [-1.111, 2.363, 14.443], [-2.594, 4.336, 14.35], [0.406, 0.503, 14.494], [2.012, 5.119, 14.612], [0.341, 6.918, 14.63], [-3.497, 2.01, 15.33], [1.321, 2.778, 15.331], [-1.92, 6.481, 15.512], [-4.001, 4.666, 16.713], [0.692, 5.545, 16.78], [-0.876, 1.032, 16.722], [3.364, 4.699, 16.757], [-6.048, 2.891, 16.754], [-1.336, 3.762, 16.705], [1.255, 2.855, 18.164], [-1.906, 6.49, 18.252], [-3.461, 1.941, 18.156], [2.035, 5.12, 18.99], [0.472, 0.6, 18.983], [-2.681, 4.204, 18.968], [3.6, 3.308, 18.998], [0.469, 6.94, 18.984], [-1.108, 2.402, 18.977], [4.382, 5.595, 19.811], [-5.018, 3.757, 19.76], [-0.324, 4.656, 19.806], [2.291, 3.746, 21.232], [-0.869, 7.386, 21.224], [-2.448, 2.832, 21.222], [1.794, 6.5, 21.207], [0.24, 1.972, 21.182], [-2.905, 5.596, 21.233], [-0.421, 4.683, 22.62], [4.383, 5.571, 22.64], [-4.99, 3.753, 22.524], [0.472, 6.904, 23.503], [-1.055, 2.469, 23.478], [3.671, 3.277, 23.521], [1.973, 5.105, 23.379], [0.434, 0.621, 23.396], [-2.65, 4.22, 23.698]]}}], "notes_on_the_results": {"notes": ["in cell 1 the two interfaces together hold much more N than the semiconductor's formula gives, as the search could add and remove atoms; a real contact with less N to draw on could have another barrier", "the relaxation of cell 1 stopped before it had settled, so those values aren't a fully relaxed interface's", "the search could add or remove atoms at the chemical potentials given, as if from a reservoir, and the interface energy includes what that gained; had the two crystals been their only source, with pure elements left over or the alloy's proportions shifted, the same cells would give 1.75 J/m², or less if those elements reacted in turn"]}, "run_times": ["structure search with the learned potential PET-MAD (181 atoms): 540 s on 16 vCPUs (AMD EPYC).", "r²SCAN relaxation in our DFT code (181 atoms): 663 s on 16 vCPUs (AMD EPYC).", "r²SCAN single point in our DFT code (181 atoms): 2,833 s on 16 vCPUs (Intel Xeon)."]}